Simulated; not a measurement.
{"material": "amorphous SiO₂/largely crystalline HfO₂ with an oxide layer of 75% Ba and 25% Sc", "family": "dipole layers between amorphous silica and largely crystalline hafnia", "design": {"dopant": "Ba", "codopant": "Sc", "share": 25}, "added_cations_1e14_per_cm2": {"Ba": 5.44, "Sc": 1.81}, "method": "Learned potentials made this structure. NEP89 quenched the two films, and PET-MAD relaxed them, and then, with every mass set to 25 u, melted the middle of the stack at 5000 K, held it at 3200 K for 4.5 ps, cooled it to 1400 K in 9 ps and then to 100 K, and relaxed it. r²SCAN at 500 eV (PAW, Γ point, dipole correction) then relaxed it for up to 12 steps, towards 0.12 eV/Å. Atoms tagged 0 stayed where the potentials put them, and those tagged 2 moved as one body. The undoped stacks' and crystalline oxides' values were calculated beforehand in the DFT code, with the same PAW files. A threshold shift is the vacuum step of a blank, which is the same stack with a layer of HfO₂, less this stack's.", "check_against_measurements": "This method missed its check: for six elements, differences between mean shifts were 0.32 V off, where 0.25 was allowed and predicting no change gives 0.44. That supports a large change's direction, and not its size. The other quantities are unchecked. No measured shift was compared for Ba. Measured with Sc alone, in other stacks: −0.05 V for a whole film of its oxide, with fixed charge taken out (Adachi et al., ECS Transactions 11(4), 157, 2007).", "limits": "There is no silicon channel, gate metal or fixed charge, and the layer was put at the interface by hand. The potentials have no explicit long-range electrostatics. PET-MAD's energies favour large dipoles more than r²SCAN's do, so it probably exaggerates differences between layers. The slab's free faces can set its gap. The melt's height is fixed by an assumed volume for each oxide, which the added thickness mostly repeats.", "note": "This is one small glass. Its step scatters from glass to glass by 0.6 to 1.2 V, depending on the layer, so only the mean of many is a prediction. A state's shares are as the DFT code divides it among the atoms, and another division would give other shares.", "zero_of_the_shifts": "The blank only adds HfO₂ to HfO₂, which should shift nothing, yet its vacuum step lies 0.26 ± 0.05 V from that of the stack with no layer, for an unknown cause. So the zero of these shifts is unsure by about that much, and those from the blank were mostly more negative than the measured ones.", "threshold_shift_of_all_cells_V": {"mean": -1.13, "standard_error": 0.088, "cells": 126, "mean_from_the_stack_with_no_layer": -0.873}, "r2SCAN": {"vacuum_step_hafnia_less_silica_eV": -1.176, "slab_gap_eV": 3.515, "highest_filled_state_shares": {"O": 0.92, "Si": 0.0, "Hf": 0.05, "Ba": 0.02, "Sc": 0.0}, "lowest_empty_state_shares": {"O": 0.41, "Si": 0.0, "Hf": 0.58, "Ba": 0.0, "Sc": 0.0}, "threshold_shift_V": -0.054, "largest_force_left_eV_per_angstrom": 0.248, "dopants": {"Ba": {"effective_coordination_number": 5.42, "oxygen_bond_angstrom": 2.698, "share_of_its_oxygens_on_Si": 0.48, "share_of_its_oxygens_on_Hf": 0.52}, "Sc": {"effective_coordination_number": 4.98, "oxygen_bond_angstrom": 2.082, "share_of_its_oxygens_on_Si": 0.33, "share_of_its_oxygens_on_Hf": 0.67}}, "Si_O_Si_bridges": 44, "oxygens_on_one_Si": 8, "O_O_bonds": 0}, "structure_from_the_learned_potentials": {"cell_angstrom": [10.5, 10.5, 30.0], "elements": "O Si O O Si Si O O O O O Si O Si O Si O O Si O O O O Si Si O Si O Si O Si O O O Si Si O O Si O O O Si O Si O Si Si Si O O O Si Si O O O Si O O O O O O O Si O O O O O O O O O Hf Hf O O O O O O O O Hf O O O O O O O Hf O O O O O O Hf Hf O O O O Hf O Hf Hf O O O Hf Hf O O O O Hf O O O Hf O Hf O O O Hf Hf Hf O Hf O Hf O Hf Hf Hf Hf O O Hf O Ba Sc Sc O O O Ba Ba O Ba O O Ba O O Ba", "tags": "10000011001001100010110110111100101010111001000100110000111000100000101021221112222212211222121221111221111112211112122111212222222222111122111111111111111111111", "positions_angstrom": [[8.87, 9.38, 9.904], [5.124, 1.172, 6.488], [5.323, 3.706, 8.826], [8.865, 1.651, 6.191], [7.66, 2.62, 6.71], [10.136, 1.412, 7.161], [8.15, 1.623, 12.277], [3.747, 0.904, 13.667], [8.237, 4.099, 6.457], [4.528, 6.225, 8.832], [3.268, 0.031, 11.1], [8.641, 9.618, 8.318], [7.549, 8.554, 5.466], [4.254, 2.457, 13.5], [3.322, 2.893, 12.243], [0.167, 6.698, 8.852], [8.772, 8.165, 7.616], [3.753, 8.69, 9.293], [2.726, 9.901, 9.676], [9.89, 0.076, 8.039], [9.619, 3.267, 10.913], [5.804, 2.452, 13.016], [0.75, 8.021, 8.056], [10.282, 9.915, 10.577], [3.189, 10.236, 12.724], [2.434, 0.303, 8.352], [5.743, 9.36, 13.594], [6.757, 8.098, 13.619], [2.387, 3.776, 11.272], [3.384, 4.634, 10.301], [5.025, 7.752, 8.876], [9.002, 6.321, 5.647], [6.156, 1.742, 10.518], [10.246, 2.674, 8.189], [0.112, 10.482, 13.346], [6.013, 2.256, 9.023], [4.15, 8.949, 13.12], [3.163, 4.462, 7.428], [0.056, 2.51, 9.832], [1.577, 4.77, 12.205], [6.191, 10.395, 12.396], [3.552, 1.296, 6.108], [1.809, 5.321, 7.126], [4.102, 3.158, 14.9], [9.44, 5.14, 6.676], [1.423, 5.681, 8.679], [2.34, 0.419, 6.742], [9.39, 2.67, 12.472], [8.935, 7.883, 6.007], [7.305, 10.165, 7.593], [1.271, 9.32, 10.208], [0.127, 1.582, 12.946], [4.047, 4.688, 8.82], [1.264, 8.144, 6.506], [5.156, 1.198, 8.126], [0.493, 4.634, 6.406], [6.144, 7.859, 9.991], [6.587, 1.418, 12.051], [10.418, 0.971, 10.291], [9.471, 5.82, 8.153], [0.996, 1.225, 6.336], [10.416, 8.448, 5.603], [9.945, 9.586, 12.128], [2.024, 6.709, 6.26], [6.22, 2.295, 5.998], [6.49, 9.203, 6.545], [7.465, 2.416, 8.314], [5.609, 8.139, 7.4], [10.374, 7.005, 10.374], [2.268, 9.375, 6.219], [1.591, 2.894, 10.157], [5.518, 10.246, 5.81], [4.376, 5.092, 24.484], [3.245, 8.274, 20.224], [6.861, 10.34, 22.716], [8.336, 3.341, 24.103], [8.747, 6.719, 20.41], [9.399, 6.909, 18.64], [2.991, 5.295, 20.483], [1.611, 3.338, 22.718], [4.379, 8.59, 24.481], [6.858, 3.342, 22.721], [9.583, 3.349, 22.516], [4.379, 1.59, 24.481], [6.87, 6.858, 19.601], [5.746, 5.092, 23.011], [4.336, 10.343, 22.524], [3.51, 3.287, 18.447], [5.528, 1.888, 20.753], [1.611, 6.837, 22.72], [1.936, 1.586, 24.531], [9.631, 1.593, 24.47], [8.504, 1.859, 20.047], [0.498, 5.088, 23.003], [8.439, 9.556, 17.231], [7.19, 8.592, 24.532], [1.936, 5.085, 24.533], [0.881, 3.316, 18.942], [3.211, 0.035, 18.461], [2.989, 1.515, 20.494], [2.592, 5.086, 17.809], [0.501, 8.587, 23.0], [4.332, 6.843, 22.525], [5.571, 4.73, 20.793], [5.56, 8.63, 20.94], [0.808, 5.112, 16.684], [6.914, 3.186, 19.938], [1.614, 6.783, 18.451], [7.115, 8.73, 18.548], [0.501, 1.587, 23.0], [7.192, 1.59, 24.531], [1.678, 9.907, 13.226], [8.361, 8.915, 20.217], [9.521, 0.035, 20.39], [3.785, 3.345, 20.468], [1.936, 8.589, 24.531], [5.724, 10.101, 18.78], [6.86, 6.84, 22.721], [1.614, 10.338, 22.714], [1.7, 6.995, 20.374], [0.175, 0.059, 18.805], [8.372, 4.623, 20.205], [9.629, 5.093, 24.477], [10.061, 3.424, 20.365], [9.631, 8.589, 24.472], [8.337, 6.839, 24.104], [4.331, 3.346, 22.526], [9.584, 6.842, 22.515], [7.189, 5.09, 24.534], [3.082, 3.337, 24.11], [8.337, 10.339, 24.101], [5.748, 1.59, 23.009], [9.587, 10.341, 22.515], [3.083, 10.337, 24.107], [0.375, 8.436, 20.914], [10.399, 6.85, 16.927], [0.368, 1.588, 20.945], [4.892, 6.718, 20.278], [3.083, 6.837, 24.11], [5.749, 8.591, 23.009], [4.247, 10.197, 20.21], [0.89, 8.528, 16.507], [0.261, 5.347, 20.891], [1.702, 1.415, 18.688], [6.404, 7.814, 16.898], [2.219, 7.011, 11.476], [7.668, 8.548, 15.533], [10.433, 10.216, 16.68], [5.847, 9.954, 15.088], [8.901, 7.014, 15.659], [6.476, 3.255, 18.107], [5.016, 1.442, 16.816], [7.957, 7.188, 11.451], [3.423, 5.647, 16.195], [1.191, 3.595, 14.714], [9.844, 10.197, 14.705], [1.265, 1.282, 16.749], [5.964, 5.276, 16.484], [4.352, 6.309, 18.462], [9.322, 3.792, 13.55], [3.531, 8.32, 16.886]]}, "structure_after_r2SCAN": {"cell_angstrom": [10.5, 10.5, 30.0], "elements": "O Si O O Si Si O O O O O Si O Si O Si O O Si O O O O Si Si O Si O Si O Si O O O Si Si O O Si O O O Si O Si O Si Si Si O O O Si Si O O O Si O O O O O O O Si O O O O O O O O O Hf Hf O O O O O O O O Hf O O O O O O O Hf O O O O O O Hf Hf O O O O Hf O Hf Hf O O O Hf Hf O O O O Hf O O O Hf O Hf O O O Hf Hf Hf O Hf O Hf O Hf Hf Hf Hf O O Hf O Ba Sc Sc O O O Ba Ba O Ba O O Ba O O Ba", "tags": "10000011001001100010110110111100101010111001000100110000111000100000101021221112222212211222121221111221111112211112122111212222222222111122111111111111111111111", "positions_angstrom": [[8.87, 9.365, 9.897], [5.124, 1.172, 6.488], [5.323, 3.706, 8.826], [8.865, 1.651, 6.191], [7.66, 2.62, 6.71], [10.136, 1.412, 7.161], [8.148, 1.657, 12.278], [3.716, 0.992, 13.663], [8.237, 4.099, 6.457], [4.528, 6.225, 8.832], [3.294, 0.022, 11.093], [8.641, 9.618, 8.318], [7.549, 8.554, 5.466], [4.193, 2.542, 13.409], [3.43, 2.816, 12.012], [0.167, 6.698, 8.852], [8.772, 8.165, 7.616], [3.753, 8.69, 9.293], [2.734, 9.893, 9.677], [9.89, 0.076, 8.039], [9.609, 3.295, 10.869], [5.794, 2.464, 13.073], [0.75, 8.021, 8.056], [10.286, 9.91, 10.544], [3.235, 10.29, 12.724], [2.434, 0.303, 8.352], [5.879, 9.484, 13.518], [6.924, 8.26, 13.626], [2.396, 3.738, 11.205], [3.343, 4.675, 10.272], [5.025, 7.752, 8.876], [9.002, 6.321, 5.647], [6.16, 1.854, 10.538], [10.246, 2.674, 8.189], [0.148, 10.557, 13.252], [6.013, 2.256, 9.023], [4.247, 9.06, 13.191], [3.163, 4.462, 7.428], [0.049, 2.505, 9.817], [1.588, 4.665, 12.2], [6.203, 10.429, 12.227], [3.552, 1.296, 6.108], [1.809, 5.321, 7.126], [3.879, 3.363, 14.704], [9.44, 5.14, 6.676], [1.423, 5.681, 8.679], [2.34, 0.419, 6.742], [9.377, 2.716, 12.42], [8.935, 7.883, 6.007], [7.305, 10.165, 7.593], [1.277, 9.321, 10.205], [0.147, 1.649, 12.843], [4.047, 4.688, 8.82], [1.264, 8.144, 6.506], [5.156, 1.198, 8.126], [0.493, 4.634, 6.406], [6.149, 7.877, 9.982], [6.583, 1.48, 12.049], [10.384, 0.972, 10.273], [9.471, 5.82, 8.153], [0.996, 1.225, 6.336], [10.416, 8.448, 5.603], [9.958, 9.611, 12.103], [2.024, 6.709, 6.26], [6.22, 2.295, 5.998], [6.49, 9.203, 6.545], [7.465, 2.416, 8.314], [5.609, 8.139, 7.4], [10.384, 7.003, 10.378], [2.268, 9.375, 6.219], [1.591, 2.868, 10.098], [5.518, 10.246, 5.81], [4.842, 5.554, 24.027], [3.679, 8.662, 19.722], [7.326, 10.803, 22.26], [8.801, 3.804, 23.646], [9.198, 7.162, 20.034], [10.283, 7.28, 18.466], [3.456, 5.814, 20.14], [2.076, 3.8, 22.261], [4.844, 9.052, 24.024], [7.323, 3.805, 22.264], [10.048, 3.812, 22.059], [4.844, 2.053, 24.024], [7.368, 7.29, 19.187], [6.211, 5.554, 22.554], [4.801, 10.806, 22.067], [3.84, 3.761, 17.987], [5.961, 2.359, 20.365], [2.076, 7.3, 22.263], [2.402, 2.048, 24.074], [10.096, 2.056, 24.013], [8.929, 2.269, 19.651], [0.962, 5.551, 22.546], [8.77, 10.107, 17.156], [7.656, 9.055, 24.075], [2.401, 5.548, 24.076], [1.072, 3.7, 18.337], [3.58, 0.515, 18.034], [3.419, 2.05, 20.054], [3.312, 5.568, 17.01], [0.966, 9.05, 22.544], [4.797, 7.306, 22.068], [6.016, 5.185, 20.352], [6.033, 9.115, 20.386], [1.47, 5.693, 15.949], [7.359, 3.609, 19.565], [2.294, 7.149, 17.842], [7.378, 9.313, 18.449], [0.966, 2.05, 22.543], [7.656, 2.053, 24.074], [1.702, 9.966, 13.183], [8.836, 9.303, 19.926], [9.961, 0.463, 19.98], [4.232, 3.893, 20.01], [2.402, 9.052, 24.074], [6.102, 10.818, 18.469], [7.325, 7.303, 22.264], [2.078, 10.801, 22.258], [2.056, 7.398, 19.782], [0.694, 0.395, 18.483], [8.802, 5.068, 19.786], [10.094, 5.556, 24.02], [10.477, 3.879, 19.906], [10.096, 9.052, 24.015], [8.802, 7.302, 23.648], [4.796, 3.809, 22.069], [10.049, 7.304, 22.059], [7.654, 5.553, 24.077], [3.547, 3.799, 23.653], [8.802, 10.802, 23.644], [6.213, 2.053, 22.552], [10.052, 10.804, 22.059], [3.548, 10.8, 23.65], [0.892, 8.914, 20.486], [10.956, 7.268, 16.578], [0.831, 2.05, 20.462], [5.282, 7.152, 19.833], [3.548, 7.3, 23.653], [6.214, 9.054, 22.552], [4.595, 10.709, 19.782], [1.283, 8.972, 16.127], [0.764, 5.727, 20.462], [2.076, 1.892, 18.316], [6.734, 8.439, 16.782], [2.194, 6.968, 11.612], [8.034, 9.099, 15.413], [10.74, 10.589, 16.496], [6.078, 10.283, 14.896], [9.218, 7.471, 15.622], [6.907, 3.699, 17.745], [5.446, 1.97, 16.476], [7.951, 7.199, 11.438], [4.303, 6.235, 15.567], [1.101, 3.566, 14.694], [9.826, 10.358, 14.606], [1.491, 1.634, 16.389], [6.817, 5.932, 16.298], [4.877, 6.608, 18.031], [9.258, 3.83, 13.505], [4.004, 8.86, 16.416]]}, "run_times": ["melt and quench of 2 cells with the learned potential PET-MAD, 64 runs (161 atoms): 2,143 to 4,355 s each on 4 vCPUs (AMD EPYC, Intel Xeon).", "r²SCAN relaxation, 127 runs (161 atoms): 105 to 1,159 s each on 16 vCPUs (AMD EPYC, Intel Xeon).", "HSE06 single point, 4 runs (161 atoms): 403 to 1,160 s each on 16 vCPUs (AMD EPYC, Intel Xeon)."]}